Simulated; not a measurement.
{"formula": "ZrP2O6F2", "space_group": "P-3m1", "property": "surface energy and band edges", "of": {"face": "(0 0 0 1)", "termination": "F, with P at 1.55 Å beneath it as cut"}, "method": {"name": "r²SCAN+rVV10 on a slab, with HSE06 for the band edges that are marked so", "program": "dft", "known_error": "In our tests on ten faces, ionisation energies were on average 0.4 eV off in HSE06 and 0.8 in r²SCAN, and up to 1.1 and 1.7 too low (MgO), and seven faces' affinities 0.3 and 0.4 eV off on average, and up to 0.9 and 1.2; the surface energy is untested."}, "notes": ["Layers, chains or molecules can stay where the learned potential left them, with forces under the limit, so the outer atoms' moves are unsure.", "The cut isn't flat, but goes round some atoms.", "The cut breaks no bond between nearest neighbours.", "The slab is bare and stoichiometric. A learned potential (PET-OMat) chose its cut and starting positions, from which r²SCAN+rVV10 relaxed it, with its middle held. A reconstruction may have been missed.", "The remaining notes are on the crystal's structure and ground state.", "The gap in r²SCAN+rVV10 is typically 20 to 30% too narrow, by our tests."], "caution": "The crystal's structure or ground state is in some doubt; see the notes after the results.", "values": {"surface_energy_J_per_m2": 0.15, "cleavage_energy_meV_per_A2": 18.3, "ionisation_energy_eV": 8.3, "electron_affinity_eV": 3.5, "ionisation_energy_hse06_eV": 9.19, "electron_affinity_hse06_eV": 3.19, "gap_at_face_eV": 4.8, "tensile_surface_stress_averaged_over_directions_N_per_m": 0.2, "outer_atoms_move_out_from_slab_middle_A": {"F": 0.01}}, "structure": {"cell": {"a": 5.464, "c": 5.695}, "sites": [["Zr", "1a", 0, 0, 0], ["P", "2d", "1/3", "2/3", 0.2771], ["O", "6i", 0.1796, 0.8204, 0.2067], ["F", "2d", "1/3", "2/3", 0.549]], "relaxed_in": "r²SCAN+rVV10", "starting_structure": "a calculated one, made by putting other elements into a structure from the Materials Project or the Crystallography Open Database and relaxing it with the learned potential PET-OMat", "slab": {"atoms": 33, "thickness_A": 17.1, "surface_cell": {"a": 5.46, "b": 5.46, "gamma": 120.0}}}, "ground_state": {"method": "r²SCAN+rVV10", "program": "dft", "energy_above_hull_meV_per_atom": 0, "magnetic_order": "none"}, "notes_on_the_results": {"notes": ["The remaining notes are on the crystal's structure and ground state.", "The crystal's relaxation moved far from the starting structure."]}, "run_times": {"this_property": ["The learned potential PET-OMat, first guess at the structure, which DFT may not use (11 atoms): 11 s on 4 vCPUs (AMD EPYC).", "The learned potential PET-OMat, screening and relaxations of candidate slabs (at most 128 atoms, 13 faces): 13 min on 16 vCPUs (AMD EPYC).", "r²SCAN+rVV10 relaxation in a fixed cell, 2 runs (9 k-points, cell with vacuum, 5 steps): 11 s (33 atoms) and 18 s (22 atoms) on 16 vCPUs.", "r²SCAN+rVV10 single point, 4 runs: from 7 s (11 atoms, 80 k-points) to 18 s (33 atoms, 16 k-points, cell with vacuum) on 4 vCPUs (AMD EPYC), summing to 49 s.", "r²SCAN+rVV10 single point with band energies (33 atoms, 16 k-points, bands at 12 k-points, cell with vacuum): 12 s on 16 vCPUs (AMD EPYC).", "r²SCAN+rVV10 single point with band energies, 2 runs (11 atoms, bands at 1 k-point): 6 s (48 k-points) and 6 s (4×4×4 k-mesh) on 4 vCPUs (AMD EPYC).", "HSE06 single point with band energies (11 atoms, 48 k-points, bands at 1 k-point): 11 s on 16 vCPUs (AMD EPYC).", "HSE06 single point (22 atoms, 9 k-points, cell with vacuum): 15 s on 16 vCPUs (AMD EPYC).", "Together these used 3.7 vCPU-hours."]}}